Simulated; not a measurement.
{"formula": "K2SO4", "space_group": "Pnma", "property": "the optical frequencies, with the atoms that move in each", "method": {"name": "lattice dynamics at Γ, starting from the crystal as relaxed in r²SCAN+D3", "program": "our DFT code", "run_in": "r²SCAN+D3", "as_run": ["Our DFT code calculated the vibrations at Γ by perturbation theory in r²SCAN+D3, for the relaxed crystal."], "in_general": "The harmonic frequencies at the zone centre of the primitive cell are calculated in the ground state's own method and magnetic order, for a metal or an insulator. They leave out the longitudinal shift, anharmonicity and the rest of the zone, so they can't show that a crystal is stable. Against 15 or more crystals' measurements, r²SCAN's and HSE06's highest frequency was typically 2 or 3% off, more if soft. Our DFT code gives the force constants, or VASP the forces on displaced atoms, from which our own scripts take them. The scripts impose the crystal's symmetry and the acoustic sum rule, and find the modes."}, "notes": ["Our DFT code calculated the vibrations at Γ by perturbation theory in r²SCAN+D3, for the relaxed crystal."], "structure": {"cell": {"a": 7.405, "b": 5.688, "c": 9.954}, "sites": [["K", "4c", 0.0131, 0.25, 0.2008], ["K", "4c", 0.3302, 0.25, 0.909], ["S", "4c", 0.2663, 0.25, 0.5798], ["O", "4c", 0.2016, 0.25, 0.4383], ["O", "4c", 0.4656, 0.25, 0.5848], ["O", "8d", 0.1954, 0.0371, 0.648]], "relaxed_in": "r²SCAN+D3", "starting_structure": "a measured one from the Crystallography Open Database"}, "values": {"lowest_optical_vibration_at_Γ_in_cm⁻¹": 53, "highest_vibration_at_Γ_without_the_longitudinal_shift_in_cm⁻¹": 1171}, "notes_on_the_results": {"notes": ["Optical vibrations at Γ in cm⁻¹, each with the element that has the largest share of its kinetic energy: 53 (53% O), 55 (63% O), 73 (43% K), 79 (48% O), 80 (47% O), 92 (48% O), 92 (87% O), 96 (48% K), 96 (78% O), 97 (39% K), 107 (59% O), 108 (75% K), 109 (74% K), 110 (80% O), 113 (56% K), 114 (86% O), 115 (64% K), 118 (97% K), 119 (57% K), 119 (51% K), 122 (67% O), 130 (59% K), 130 (61% O), 132 (49% O), 134 (58% K), 135 (50% O), 140 (48% O), 141 (76% K), 142 (84% K), 147 (85% O), 149 (60% K), 152 (58% K), 155 (54% O), 156 (49% O), 156 (43% K), 160 (47% K), 162 (42% K), 170 (74% K), 170 (63% K), 171 (66% K), 178 (79% K), 179 (61% K), 188 (57% K), 195 (86% K), 197 (76% K), 442 (100% O), 444 (100% O), 446 (100% O), 446 (100% O), 448 (100% O), 451 (100% O), 452 (100% O), 453 (100% O), 603 (76% O), 605 (77% O), 607 (76% O), 607 (76% O), 608 (79% O), 609 (77% O), 610 (77% O), 612 (78% O), 614 (80% O), 615 (77% O), 619 (79% O), 626 (81% O), 983 (100% O), 983 (100% O), 984 (100% O), 984 (100% O), 1094 (55% O), 1106 (55% O), 1107 (55% O), 1108 (55% O), 1108 (55% O), 1111 (55% O), 1113 (55% O), 1123 (56% O), 1145 (56% O), 1146 (55% O), 1168 (54% O), 1171 (55% O). In a polar crystal these are the transverse frequencies.", "Each element's frequency in cm⁻¹, if one of its atoms moved in every primitive cell, all in step, with the other atoms held, as a root mean square over sites and directions: K 139, S 809 and O 606. The root mean square of all the frequencies at Γ, with the three acoustic ones as zero, is 556 cm⁻¹."]}, "run_times": {"this_calculation": ["Our DFT code, r²SCAN+D3 DFPT Γ-point phonons with their ground state (28 atoms, 24 k-points): 4.1 min on 16 vCPUs (AMD EPYC)."]}}